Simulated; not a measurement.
{"series": "on hydroxylated monoclinic HfO₂(-111), with 2.3 terminal OH and 2.3 bridging OH per nm²: BCl₃ loses one Cl after another, the first as it arrives from the gas", "what_changes": "the number of ligands already lost", "about": "These values are gathered from the members' own records, and the series may have further members that aren't given here. A pair of members is compared in the methods that have both. The methods disagree on it if two put it in opposite orders, each by more than any stated margin, and it's otherwise too close to tell if one is within that margin. Signs are counted likewise. A percentage is null where the mean size is within the margin. Agreement between methods doesn't show that they're right.", "quantities": [{"quantity": "the barrier from the lowest earlier minimum on the surface to the saddle, in eV", "methods_and_checks": ["Plane-wave PAW DFT on slabs in VASP 6.6.1, with no zero-point terms. A learned potential proposed the structures, r²SCAN+rVV10 converged them, and any other method is a single point on those. This sort of step missed our check against measurements. Against 4 measured apparent activation energies, of silanes with silica's OH and of water with Al–CH₃, with zero-point terms added, r²SCAN+rVV10 was off by 0.27 eV on average (31% of their mean size), and too low in 2. On the same structures the error was 0.26 eV (30%) in HSE06-D3(BJ), 0.28 eV (33%) in rev-vdW-DF2, 0.48 eV (56%) in RPBE. Of 5 differences over 0.3 eV between those cases, r²SCAN+rVV10 had the right sign in 3, and was off by 0.45 eV (55%) on average. One reference was measured in supercritical CO₂, and one is our slope through two measured rates. No barrier of a metal precursor, or on a nitride, was checked. As a rough test of energies, one molecule's ligand exchanges in r²SCAN+rVV10 released this share of a whole cycle's measured heat, which includes the film's condensation: 72% for Al₂O₃. These checks, and any counts of repeated searches, are from calculations in our DFT code, another code. On our DFT code's structures for 81 cases, VASP's barriers and energies differed from that code's by a mean 0.016 eV in r²SCAN+rVV10 (1.4% of their mean size), by 0.009 eV or less in HSE06-D3(BJ) and RPBE (under 1%), and by 0.031 eV in rev-vdW-DF2 (3%). In the 38 quickest of 64 cases that were repeated whole, r²SCAN+rVV10's values differed by a median 0.013 eV (1%). But three of those searches ended with another path or site, and had values up to fourfold, or 1.5 eV, apart. RPBE has no dispersion term, so can put a state that dispersion binds, as it does a large adsorbed molecule, far too high. The methods' agreement is therefore also counted without it."], "agreement": {"margin": 0.03, "all methods but RPBE": {"on_each_pair's_order": {"agree": 1, "disagree": 0}}, "all methods": {"on_each_pair's_order": {"agree": 1, "disagree": 0}}, "HSE06-D3(BJ) against r²SCAN+rVV10": {"on_each_pair's_order": {"agree": 1, "disagree": 0}, "mean_difference": -0.015, "mean_absolute_difference_as_percent_of_the_mean_size": 2.5}, "rev-vdW-DF2 against r²SCAN+rVV10": {"on_each_pair's_order": {"agree": 1, "disagree": 0}, "mean_difference": -0.125, "mean_absolute_difference_as_percent_of_the_mean_size": 8.8}, "RPBE against r²SCAN+rVV10": {"on_each_pair's_order": {"agree": 1, "disagree": 0}, "mean_difference": -0.465, "mean_absolute_difference_as_percent_of_the_mean_size": 32.7}}}, {"quantity": "the largest rise on the whole way from the reactants to the products, any desorption included, in eV", "methods_and_checks": ["Plane-wave PAW DFT on slabs in VASP 6.6.1, with no zero-point terms. A learned potential proposed the structures, r²SCAN+rVV10 converged them, and any other method is a single point on those. This sort of step missed our check against measurements. Against 4 measured apparent activation energies, of silanes with silica's OH and of water with Al–CH₃, with zero-point terms added, r²SCAN+rVV10 was off by 0.27 eV on average (31% of their mean size), and too low in 2. On the same structures the error was 0.26 eV (30%) in HSE06-D3(BJ), 0.28 eV (33%) in rev-vdW-DF2, 0.48 eV (56%) in RPBE. Of 5 differences over 0.3 eV between those cases, r²SCAN+rVV10 had the right sign in 3, and was off by 0.45 eV (55%) on average. One reference was measured in supercritical CO₂, and one is our slope through two measured rates. No barrier of a metal precursor, or on a nitride, was checked. As a rough test of energies, one molecule's ligand exchanges in r²SCAN+rVV10 released this share of a whole cycle's measured heat, which includes the film's condensation: 72% for Al₂O₃. These checks, and any counts of repeated searches, are from calculations in our DFT code, another code. On our DFT code's structures for 81 cases, VASP's barriers and energies differed from that code's by a mean 0.016 eV in r²SCAN+rVV10 (1.4% of their mean size), by 0.009 eV or less in HSE06-D3(BJ) and RPBE (under 1%), and by 0.031 eV in rev-vdW-DF2 (3%). In the 38 quickest of 64 cases that were repeated whole, r²SCAN+rVV10's values differed by a median 0.013 eV (1%). But three of those searches ended with another path or site, and had values up to fourfold, or 1.5 eV, apart. RPBE has no dispersion term, so can put a state that dispersion binds, as it does a large adsorbed molecule, far too high. The methods' agreement is therefore also counted without it."], "agreement": {"margin": 0.03, "all methods but RPBE": {"on_each_pair's_order": {"agree": 1, "disagree": 0}}, "all methods": {"on_each_pair's_order": {"agree": 1, "disagree": 0}}, "HSE06-D3(BJ) against r²SCAN+rVV10": {"on_each_pair's_order": {"agree": 1, "disagree": 0}, "mean_difference": 0.025, "mean_absolute_difference_as_percent_of_the_mean_size": 1.4}, "rev-vdW-DF2 against r²SCAN+rVV10": {"on_each_pair's_order": {"agree": 1, "disagree": 0}, "mean_difference": -0.175, "mean_absolute_difference_as_percent_of_the_mean_size": 9.5}, "RPBE against r²SCAN+rVV10": {"on_each_pair's_order": {"agree": 1, "disagree": 0}, "mean_difference": -0.81, "mean_absolute_difference_as_percent_of_the_mean_size": 43.8}}}, {"quantity": "the reaction energy, in eV"}]}